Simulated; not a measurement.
{"formula": "Nb6PtSb", "space_group": "Pm-3", "property": "magnetic moments under pressure", "method": {"name": "r²SCAN, from cells of slightly less and more volume with the shape and atoms relaxed, at 0 K", "program": "dft", "known_error": "In our tests of r²SCAN on three strongly magnetic metals, the net moment's fall with pressure was within 12% of the measured one in two of them, but three times too small in YFe₂, and in 29 crystals whose d ln m/d ln V was 1 or more, another meta-GGA found no magnetic order in half, and typically differed by a factor of two in the rest."}, "notes": ["The values leave out spin–orbit coupling."], "caution": "The crystal's structure or ground state is in some doubt; see the notes after the results.", "structure": {"cell": {"a": 5.23}, "sites": [["Nb", "6f", 0.246, 0, 0.5], ["Pt", "1a", 0, 0, 0], ["Sb", "1b", 0.5, 0.5, 0.5]], "relaxed_in": "r²SCAN", "starting_structure": "a calculated one, made by putting other elements into a structure from the Materials Project or the Crystallography Open Database and relaxing it with the learned potential PET-OMat"}, "values": {"log_moment_slope_with_log_volume": null, "hydrostatic_bulk_modulus_GPa": 183}, "ground_state": {"method": "r²SCAN", "program": "dft", "energy_above_hull_meV_per_atom": 78, "magnetic_order": "ferromagnetic", "kind_of_order_is_decided_in_this_method": false}, "notes_on_the_results": {"notes": ["With 2% less and more volume (steps of 0.02 in ln V), and the shape and atoms relaxed, in the same magnetic order, the pressure changes by +3.68 and −3.63 GPa, which is a bulk modulus of 183 GPa.", "The moments are lost when squeezed, so no slope is given. From the squeezed cell to the stretched one, the integral of the spin density's size is 0.000, 0.201 and 0.230 μB per atom.", "The remaining notes are on the crystal's structure and ground state.", "The magnetic order is undecided, since the lowest states are too close to rank with confidence. DFT often gives a metal weak moments that the real one lacks, so this one's may not be real."]}, "run_times": {"this_property": ["r²SCAN relaxation in a fixed cell, 4 runs (8 atoms, 686 k-points, spin-polarised, 3 steps): 16 to 34 s each on 16 vCPUs (AMD EPYC), summing to 1.7 min."]}}